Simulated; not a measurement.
{"formula": "FrNpSe2", "space_group": "P6_3/mmc", "property": "relaxed structure and formation energy", "method": {"name": "r²SCAN+rVV10", "program": "dft", "known_error": "On compounds of Pa to Cm in our tests, with or without rVV10, it missed over 50 measured formation enthalpies by 0.07 to 0.08 eV per atom and 147 volumes by 2.2% on average."}, "notes": ["DFT took every step of the relaxation. No distortion of lower symmetry was looked for, except any that an order of spins or orbitals brings, so the crystal may be unstable against one.", "The values with spin–orbit coupling rest on a further run, with no atom moved and the spins started along c. All the others leave it out. With Pa to Cm we haven't tested the coupling's effect on the formation energy against measurement, and it can differ much between functionals and between programs.", "The hull is built from a list of measured and predicted phases of these elements, in the same method. Most of those were relaxed by a learned potential and then loosely by DFT, which in a few left the potential's cell as it was.", "Our list of phases has no other structure of this formula, so none was compared.", "Nearly all the compounds of Fr from which the hull is built are copies of like elements' compounds, so a missing competing phase is likelier than usual.", "A partly filled 5f shell has several states in r²SCAN, and a calculation can end in one that is up to 0.1 eV per atom above the lowest, with another gap and another ranking of the magnetic orders.", "The moments on neptunium are the spins alone, without the orbital moment, which opposes the spin and is usually as large or larger. The real moments on neptunium, and their order, may be quite different, or they may vanish.", "Francium and neptunium have no stable isotopes, so this crystal is radioactive.", "Its two gaps alone don't show whether spin–orbit coupling has inverted the bands.", "With spin–orbit coupling a gap in r²SCAN+rVV10 is usually too narrow, unless the bands are inverted, so it needn't be nearer the real one than the gap without.", "r²SCAN+rVV10 can choose the wrong magnetic order, or give one to a crystal that really has none."], "caution": "Some of these results are doubtful; see the notes after them.", "structure": {"cell": {"a": 4.349, "c": 16.968}, "sites": [["Fr", "2c", "1/3", "2/3", 0.25], ["Np", "2a", 0, 0, 0], ["Se", "4f", "1/3", "2/3", 0.5933]], "relaxed_in": "r²SCAN+rVV10", "before_relaxation": {"source": "a guess, made by putting other elements into another crystal's structure, with its cell estimated from like compounds, by learned potentials and a fit to DFT's volumes", "space_group": "P6_3/mmc", "cell": {"a": 4.387, "c": 16.963}, "sites": [["Fr", "2c", "1/3", "2/3", 0.25], ["Np", "2a", 0, 0, 0], ["Se", "4f", "1/3", "2/3", 0.5947]]}}, "values": {"formation_energy_eV_per_atom": -1.761, "energy_above_hull_meV_per_atom": 0, "band_gap_eV": 0.75, "gap_is_direct": false, "least_direct_gap_eV": 0.84, "density_g_per_cm3": 7.39, "volume_Å3_per_atom": 34.74, "magnetic_order": "antiferromagnetic", "kind_of_order_is_decided_in_this_method": true, "net_moment_μB_per_formula_unit": 0.0, "formation_energy_with_spin_orbit_eV_per_atom": -1.712, "band_gap_with_spin_orbit_eV": 0.44, "dimensions_of_bonding": 3, "is_polar": false, "nearest_neighbours_Å": {"Np–Se": 2.97, "Fr–Se": 3.66}, "neighbours": {"Fr": "6 Se at 3.66 Å [distorted FrSe₆ trigonal prism]", "Np": "6 Se at 2.97 Å [NpSe₆ octahedron, angles 86 to 94°]", "Se": "3 Np at 2.97 Å and 3 Fr at 3.66 Å"}, "lowest_mixture_of_other_formulas": [{"formula": "Np2Se3", "space_group": "I-42d", "share_of_atoms": 0.625, "formation_energy_eV_per_atom": -1.882, "structure_is_from": "the Materials Project"}, {"formula": "Fr2Se", "space_group": "Pnma", "share_of_atoms": 0.375, "formation_energy_eV_per_atom": -1.234, "structure_is_by_analogy": true}], "energy_above_that_mixture_meV_per_atom": -122}, "notes_on_the_results": {"notes": ["Through its 6 Se, Np shares edges with 6 Np. That count leaves out Fr.", "The formation energy is relative to bcc Fr (a calculated form, as the solid has never been made), α-Np and trigonal Se.", "The relaxed crystal is itself among the listed phases, one built by analogy with a form of CsNpSe₂.", "The starting structure's symmetry leaves electrons in a partly filled degenerate level, so strains that split it were tried too, and led to this state.", "Spin–orbit coupling, which the search of orders leaves out, splits an f shell's levels by itself, so the real crystal may gain nothing by distorting.", "A distortion to a lower symmetry shifts atoms by up to 0.01 Å, which is averaged out in the structure that is given.", "The band gap is indirect, from Γ to M. The least direct gap lies at M. r²SCAN puts the filled 5f levels of neptunium too high and the empty ones too low, so the real gap may be much wider than r²SCAN's."]}, "run_times": {"relaxation_and_ground_state": ["r²SCAN+rVV10 single point, 12 runs (spin-polarised): from 32 s (8 atoms, 54 k-points) to 12 min (16 atoms, 24 k-points, light settings) on 4 vCPUs, summing to 38 min.", "r²SCAN+rVV10 single point, 19 runs (spin-polarised): from 17 s (16 atoms, 64 k-points, light settings) to 12 min (16 atoms, 162 k-points) on 16 vCPUs, summing to 46 min.", "r²SCAN+rVV10 relaxation, 5 runs (spin-polarised): from 72 s (8 atoms, 243 k-points, 7 steps) to 25 min (8 atoms, 96 k-points, 7 steps) on 16 vCPUs, summing to 53 min.", "r²SCAN+rVV10 relaxation, with its SCF unconverged (8 atoms, 96 k-points, spin-polarised, 4 steps): 3.0 min on 16 vCPUs (AMD EPYC).", "r²SCAN+rVV10 single point with band energies, 2 runs (8 atoms, 324 k-points, spin-polarised): 83 s (bands at 20 k-points) and 92 s (bands at 145 k-points) on 16 vCPUs (AMD EPYC).", "r²SCAN+rVV10 single point with band energies (8 atoms, 48 k-points, bands at 9 k-points, spin-polarised): 7.5 min on 4 vCPUs (Intel Xeon).", "r²SCAN+rVV10+SOC single point with band energies, 2 runs (8 atoms, 48 k-points): 4.9 min (bands at 9 k-points) and 4.9 min (with a search for the band edges over many further k-points) on 16 vCPUs.", "Together these used 34 vCPU-hours."]}}